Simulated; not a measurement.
{"formula": "CoBr2", "space_group": "P-3m1", "property": "the electronic and static permittivities, Born charges and optical vibrations at Γ", "method": {"name": "a repeat of the dielectric response, starting from the crystal as relaxed in r²SCAN+U+rVV10 (U = 2.3 eV on Co)", "program": "VASP 6.6.1", "run_in": "PBEsol+U", "the_first_calculation_was_run_in": "PBEsol+U", "as_run": ["VASP calculated the response to a field by perturbation theory, and the vibrations at Γ from displacements in PBEsol+U, for the crystal as our DFT code relaxed it, in its magnetic order."], "by_quantity": ["birefringence: PBEsol+U, of the electrons alone, at long wavelengths, on the crystal relaxed again in that; in size", "electronic permittivity, static permittivity: PBEsol+U, on the crystal relaxed again in that", "refractive index: PBEsol+U, of the electrons alone, at long wavelengths, on the crystal relaxed again in that"], "the_first_calculation_in_general": "Perturbation theory gives the electronic permittivity and Born charges, without dispersion corrections. Where it can't take the ground state's functional, the crystal is relaxed in another. Harmonic vibrations give the ions' part. Against measurements, r²SCAN's electronic permittivity was typically 5% off (HSE06's 2%), at worst 31% high or 66% low, and the top frequency 3%. Across 120 crystals, r²SCAN's static permittivity was typically 4% off below 20, and 21% above. Our DFT code gives the electrons' response and force constants. A repeat uses VASP. Our own scripts take slopes where VASP gives only forces or Berry phases, impose symmetry and sum rules, find the modes, and apply Gonze and Lee's formulas.", "caveats": ["VASP's response to a field is on a fixed k-mesh, and unlike our DFT code's has no test of its own error."]}, "notes": ["VASP calculated the response to a field by perturbation theory, and the vibrations at Γ from displacements in PBEsol+U, for the crystal as our DFT code relaxed it, in its magnetic order.", "VASP's response to a field is on a fixed k-mesh, and unlike our DFT code's has no test of its own error."], "values": {"electronic_permittivity": 4.43, "static_permittivity": 6.2, "refractive_index": 2.104, "birefringence": 0.337, "lowest_optical_vibration_at_Γ_in_cm⁻¹": 102, "highest_vibration_at_Γ_without_the_longitudinal_shift_in_cm⁻¹": 203, "highest_vibration_at_Γ_with_the_longitudinal_shift_in_cm⁻¹": 220}, "structure": {"cell": {"a": 3.745, "c": 6.101}, "sites": [["Co", "1a", 0, 0, 0], ["Br", "2d", "1/3", "2/3", 0.2356]], "relaxed_in": "r²SCAN+U+rVV10 (U = 2.3 eV on Co)", "starting_structure": "a calculated one from the Materials Project"}, "notes_on_the_results": {"notes": ["Electronic permittivity ε∞, with the ions held: 4.89 in the plane of a and b and 3.51 along c, with a mean of 4.43. Well below the gap and above the vibrations, the mean gives a refractive index of 2.104, and the birefringence is 0.337, with the lower index for a field along c.", "Born charges in e, as means over directions: Co +1.89 (principal values +1.08, +2.29 and +2.29), Br −0.94 (principal values −1.14, −1.14 and −0.54).", "Static permittivity, with the ions free and the cell held: 7.33 in the plane of a and b and 3.94 along c, with a mean of 6.20. Of the 1.77 that the ions add to the mean, 1.63 comes from the vibration at 180 cm⁻¹ (kinetic energy 73% Co and 27% Br) and 0.14 from that at 203 cm⁻¹ (73% Co and 27% Br). The polar vibrations' mean frequency, weighted by what each adds and taken over inverse squares, is 182 cm⁻¹.", "Optical vibrations at Γ, without the longitudinal shift, in cm⁻¹: 102 (×2), 154, 180* (×2), 203*. Those marked * are infrared-active. The lowest one's kinetic energy is 100% Br, and the highest one's 73% Co and 27% Br. With the field that a long polar wave brings, the highest frequency in any direction is 220 cm⁻¹."]}, "run_times": {"this_calculation": ["VASP, PBEsol+U DFPT permittivity and Born charges with their ground state (6 atoms, 300 k-points, spin-polarised): 28 min on 16 vCPUs (AMD EPYC).", "VASP, PBEsol+U forces in one displaced cell for Γ phonons, 3 runs (6 atoms, 144 k-points, spin-polarised): 98 s to 2.5 min each on 16 vCPUs, summing to 6.5 min.", "Together these used 9.1 vCPU-hours."]}}